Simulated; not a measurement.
{"formula": "Zr6PdSn2", "space_group": "P-62m", "property": "electric field gradients and quadrupole couplings", "method": {"name": "r²SCAN", "program": "our DFT code", "known_error": "In our tests on 74 crystals, 83 quadrupole couplings of various elements lay typically 10% from the measured ones, and within 25% four times in five, though small ones can be far off."}, "notes": ["The gradients are for atoms at rest. Vzz is the tensor's principal value of largest size. A coupling is the size of eQVzz/h, for the isotope's tabulated quadrupole moment Q (Stone, IAEA, INDC(NDS)-0833, 2021). A site's number counts its element's sites in the structure's order.", "Spin–orbit coupling is left out, which can move the gradients at and beside Sn. In our tests it moved some heavy elements' by next to nothing, and Bi's in Bi₂Se₃ by over half.", "The gradient at Pd is what is left of large parts that cancel. In our repeats of gradients over 0.3 × 10²¹ V/m² that passed our other checks, our DFT code's and VASP's sizes differed by over a quarter at 3 of 36 sites of Pd and 12 of 55 of Pt."], "caution": "Some of these results are doubtful; see the notes after them.", "values": {"sites": {"Zr1": {"Vzz_1e21_V_per_m2": 5.21, "asymmetry": 0.61, "isotope": "91Zr", "quadrupole_coupling_size_MHz": 22.2, "highest_NQR_line_MHz": 6.26}, "Zr2": {"Vzz_1e21_V_per_m2": -3.2, "asymmetry": 0.02, "isotope": "91Zr", "quadrupole_coupling_size_MHz": 13.6, "highest_NQR_line_MHz": 4.08}, "Pd": {"Vzz_1e21_V_per_m2": 18.9, "asymmetry": 0.0, "Vzz_axis": "along c", "isotope": "105Pd", "quadrupole_coupling_size_MHz": 302, "highest_NQR_line_MHz": 90.5}, "Sn": {"Vzz_1e21_V_per_m2": 13.7, "asymmetry": 0.0}}}, "structure": {"cell": {"a": 8.016, "c": 3.575}, "sites": [["Zr", "3f", 0.402, 0, 0], ["Zr", "3g", 0.7455, 0, 0.5], ["Pd", "1a", 0, 0, 0], ["Sn", "2d", "1/3", "2/3", 0.5]], "relaxed_in": "r²SCAN", "starting_structure": "a calculated one from the Open Quantum Materials Database"}, "ground_state": {"method": "r²SCAN", "program": "our DFT code", "energy_above_hull_meV_per_atom": 16, "magnetic_order": "none"}, "notes_on_the_results": {"notes": ["By Löwdin's projections, Pd's d orbitals hold 9.10 electrons, and dxy + dx²−y² − (dxz + dyz)/2 − dz² is +0.03, with z along the axis of Vzz. These counts move charge from anions to cations, so they compare only between sites with like neighbours, and to about 0.03 electron. A positive imbalance makes Vzz more positive, but uneven p orbitals, which aren't counted, often outweigh it.", "At Zr1, Zr2 and Sn, a coarser mesh of k-points may change the gradient by up to a quarter, or by 0.04 × 10²¹ V/m² where it is small."]}, "run_times": {"this_property": ["Our DFT code, r²SCAN single point with electric field gradients (9 atoms, 2,300 k-points): 19 s on 16 vCPUs (AMD EPYC).", "Our DFT code, r²SCAN single point with electric field gradients (9 atoms, 1,152 k-points): 38 s on 4 vCPUs (AMD EPYC).", "Our DFT code, r²SCAN single point (9 atoms, 504 k-points): 34 s on 4 vCPUs (AMD EPYC).", "Together these used 9.9 vCPU-minutes."]}}